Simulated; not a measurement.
{"formula": "FeCr2S4", "space_group": "Fd-3m", "property": "relaxed structure and ground state", "method": {"name": "LAK", "program": "VASP 6.6.1", "in_general": "The crystal is relaxed with density functional theory in VASP, a plane-wave PAW code, using LAK, a meta-GGA functional, with spin. DFT starts from a learned potential's guess (PET-MAD or PET-OMat) where that lies near the starting structure, and from the starting structure too where the guess goes far. A few collinear magnetic orders are tried wherever a moment survives, and the relaxation keeps the starting symmetry unless such an order lowers it. All this is at 0 K, for perfectly ordered crystals, without zero-point energy, spin–orbit coupling, a Hubbard U or long-range dispersion forces. VASP gives the energies, forces and stresses, and our own optimiser moves the atoms and the cell, with the stress corrected for the finite cutoff."}, "caution": "Some of these results are doubtful; see the notes after them.", "values": {"volume_Å3_per_atom": 18.64, "density_g_per_cm3": 3.67, "formation_energy_eV_per_atom": -0.977, "band_gap_eV": 0.59, "least_direct_gap_eV": 0.63, "magnetic_order": "antiferromagnetic", "net_spin_moment_μB_per_formula_unit": 0.0, "largest_atomic_spin_moment_μB": 3.41}, "structure": {"origin_choice": 2, "cell": {"a": 10.144}, "sites": [["Fe", "8a", 0.125, 0.125, 0.125], ["Cr", "16d", 0.5, 0.5, 0.5], ["S", "32e", 0.2592, 0.2592, 0.2592]], "relaxed_in": "LAK", "starting_structure": "a measured one from the Crystallography Open Database", "before_relaxation": {"space_group": "Fd-3m", "origin_choice": 2, "cell": {"a": 9.998}, "sites": [["Fe", "8a", 0.125, 0.125, 0.125], ["Cr", "16d", 0.5, 0.5, 0.5], ["S", "32e", 0.258, 0.258, 0.258]]}}, "measured": ["Measured at an unlisted temperature: a = 9.998 Å (Riedel et al., Journal of Solid State Chemistry, 1981; COD 9012149). The relaxed volume is 4.5% larger. In the measured cell, the relaxed fractional coordinates put every atom within 0.03 Å of its measured place."], "notes_on_the_results": {"notes": ["Relaxed FeCr₂S₄: space group Fd-3m, 14 atoms in the primitive cell, 18.64 Å³ per atom, 3.67 g/cm³", "Neighbours: Fe has 4 S at 2.36 Å [FeS₄ tetrahedron]. Cr has 6 S at 2.45 Å [CrS₆ octahedron, angles 86 to 94°]. S has 1 Fe at 2.36 Å and 3 Cr at 2.45 Å. The shortest Cr–Cr distance is 3.59 Å.", "Formation energy: −0.977 eV per atom, from ferromagnetic bcc Fe (space group Im-3m), antiferromagnetic bcc Cr (space group Im-3m) and orthorhombic S₈ (space group Fddd).", "Magnetism: antiferromagnetic, with no net moment. Spins are opposed in 1/3 of the Cr–Cr pairs at 3.59 Å and in 7/12 of the Cr–Fe pairs at 4.21 Å. The moments within atomic spheres, whose radii are about 0.4 of each atom's shortest bond and so grow with it, are Fe ±3.41; Cr ±2.82 and ±2.80; S ±0.11 and ±0.05 μB.", "This is the lowest state found from 19 collinear starts (one more did not converge). On the structure to which parallel spins first relaxed, rougher runs with fewer k-points give the states these energies in meV per Fe or Cr atom, by the share of pairs that are opposed: this order (1/3 of Cr–Cr at 3.59 Å, 7/12 of Cr–Fe at 4.21 Å and half of Fe–Fe at 4.40 Å), −93; half of Cr–Cr at 3.59 Å, 7/12 of Cr–Fe at 4.21 Å and half of Fe–Fe at 4.40 Å, −91; 2/3 of Cr–Cr at 3.59 Å, half of Cr–Fe at 4.21 Å and half of Fe–Fe at 4.40 Å, −80; Cr opposed to Fe (none of Cr–Cr at 3.59 Å, all of Cr–Fe at 4.21 Å and none of Fe–Fe at 4.40 Å), −75; parallel, 0. With each relaxed and with the full k-points, this state lies 31 meV per Fe or Cr atom below parallel spins. The list leaves out further states, from −74 up. In the list, the states at −75 and 0 are metals.", "Parallel spins gain 66 meV per Fe or Cr atom on leaving the crystal's symmetry, under which the electrons share a degenerate level's orbitals equally. That comes from filling some of those orbitals rather than others, together with the distortion, and mostly from the filling if the atoms hardly move. The comparison of the orders allows for it.", "This order strains the crystal by up to 0.2% and shifts atoms by up to 0.04 Å, which is averaged out in the structure above. Before that averaging, half of Fe has 4 S (2 at 2.35 and 2 at 2.38 Å) and half has 4 S (2 at 2.35 and 2 at 2.36 Å); half of Cr has 6 S (3 at 2.43, 2 at 2.45 and 1 at 2.47 Å) and half has 6 S (2 at 2.44, 3 at 2.45 and 1 at 2.46 Å).", "The list is from before parallel spins gained 66 meV per Fe or Cr atom, so its differences hold much of that gain, and aren't couplings of the spins.", "Band gap (LAK): 0.59 eV, indirect. The least direct gap is 0.63 eV. That is in the zone of the magnetic cell, which is twice as large as the crystal's primitive cell and folds its bands."]}, "run_times": {"this_calculation": ["VASP, LAK single point, 13 runs (14 atoms, light settings): from 3.3 min (3×3×3 k-mesh, spin-polarised) to 23 min (5×5×5 k-mesh, spin-polarised) on 4 vCPUs, summing to 2.1 h.", "VASP, LAK single point, 16 runs (spin-polarised): from 4.9 min (14 atoms, 4×4×4 k-mesh, light settings) to 37 min (28 atoms, 64 k-points, light settings) on 16 vCPUs, summing to 5.3 h.", "The learned potential PET-OMat, finite-difference Hessian to precondition DFT's relaxation, 6 runs: from 8 s (14 atoms) to 23 s (28 atoms) on 4 vCPUs, summing to 75 s.", "VASP, LAK relaxation, 6 runs (spin-polarised): from 16 min (14 atoms, 75 k-points, 4 steps) to 2.4 h (28 atoms, 24 k-points, 6 steps) on 16 vCPUs, summing to 5.7 h.", "VASP, LAK single point, with its SCF unconverged, 2 runs (14 atoms, 5×5×5 k-mesh, spin-polarised, light settings): 5.2 to 5.5 h each on 4 vCPUs (AMD EPYC).", "VASP, check of an input that wasn't run, unfinished: 1 s on 4 vCPUs (AMD EPYC).", "VASP, LAK single point with band energies (28 atoms, 36 k-points, bands at 142 k-points, spin-polarised): 3.1 h on 16 vCPUs (AMD EPYC).", "Together these used 277 vCPU-hours."]}}